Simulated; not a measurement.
{"material": "amorphous Zn₆₁Sn₃₉ oxide", "family": "amorphous oxide semiconductors", "design": {"base": "Sn", "second": "Zn", "second_percent": 61, "third": null, "third_percent": 0, "fourth": null, "fourth_percent": 0}, "nominal_atomic_percent": {"O": 58.16, "Sn": 16.32, "Zn": 25.52}, "method": "One cell of this glass, which learned potentials quenched from the melt and DFT then relaxed. One cell's values scatter about the glass's. Springs kept the hot anions from pairing. So fast a quench leaves more disorder than a real glass has, and the composition may really crystallise or unmix. VASP then calculated the cells in r²SCAN+rVV10 at one k-point, without spin. A cell counts as relaxed if no force is over 0.15 eV/Å. A learned potential proposes how the ions follow a strain or a field, and directions in which it slides are pinned. That can leave one cell's modulus a fifth too high. The moduli are Voigt's averages, an upper bound. Neighbours are counted within 1.32 times the cation's usual distance to its three nearest anions, and their means are over the cations. The mean bond length averages each kind of bond's median. The formation energy is from the elements' crystals and molecules, whose runs had their own cutoff and k-meshes, with no correction. The electrons' responses are plain r²SCAN's. ε∞ is from our DFT code, by perturbation theory on a 3×3×3 mesh, with the cells as VASP had relaxed them. The ions' part of κ is VASP's, with Born charges from a finite field at one k-point. The spectrum is VASP's, of independent electrons on a 3×3×3 mesh, with the empty bands raised by HSE06's shift. Tauc's line is fitted where α is 30,000 to 200,000 per cm, and no gap is given where it ends well below the cells' lowest transitions. The index is at 633 nm, from our DFT code's ε∞, with that spectrum's dispersion.", "check_against_measurements": {"summary": "Against measurements on dense films and bulk glasses of oxides and oxynitrides, this method's mean error, and its root-mean-square error in a change, were: density 1% low and 5% (45 cases); Young's modulus 18% low and 21% (29 cases); index 1% high and 3% (34 cases); dielectric constant κ 3% low and 37% (76 cases); Tauc gap 13% low and 23% (31 cases, and 1 with no value). Over amorphous materials of all sorts, they were 1% high and 2% for 50 bond lengths, and 1% high and 13% for 53 coordination numbers. No formation energy or thermal conductivity was compared. Those cases had ε∞ from VASP's finite field at one k-point, so the index and κ with our DFT code's ε∞ haven't been compared with measurements.", "properties": {"density": {"bar": "met", "least_change_taken_as_resolved": "12%"}, "Young's modulus": {"bar": "missed, with an error in a change of 21% (23% among films), against a bar of 11% and 64% for predicting no change", "least_change_taken_as_resolved": "26%"}, "refractive index": {"bar": "missed, with an error in a change of 4.1% among films, against a bar of 3.5% and 19% for predicting no change", "least_change_taken_as_resolved": "7%"}, "dielectric constant κ": {"bar": "missed, with an error in a change of 37% (45% among films), against a bar of 15% and 90% for predicting no change", "least_change_taken_as_resolved": "57%"}, "mean bond length": {"bar": "missed, with an error in a change of 2.7% among films, against a bar of 2% and 22% for predicting no change", "least_change_taken_as_resolved": "4%"}, "mean coordination number": {"bar": "missed, with an error in a change of 13% (15% among films), against a bar of 10% and 69% for predicting no change", "least_change_taken_as_resolved": "17%"}}}, "atoms_in_the_cell": {"O": 57, "Sn": 16, "Zn": 25}, "density_g_per_cm3": 6.214, "youngs_modulus_gpa": 107.784, "mean_coordination": 4.976, "mean_bond_length_angstrom": 2.039, "formation_energy_ev_per_atom": -1.669, "static_dielectric_constant": 14.985, "refractive_index": 2.158, "bulk_modulus_gpa": 117.605, "shear_modulus_gpa": 40.002, "electronic_dielectric_constant": 4.36, "hse06_gap_between_levels_at_gamma_ev": 1.941, "failures": [], "structure_from_the_learned_potential": {"cubic_cell_side_angstrom": 10.598, "positions_angstrom": {"O": [[6.441, 4.989, 9.291], [0.799, 7.55, 7.649], [2.789, 5.192, 4.262], [4.595, 4.33, 7.022], [2.37, 0.566, 3.993], [10.538, 8.766, 1.383], [10.128, 0.616, 10.191], [0.863, 5.935, 2.514], [1.851, 4.73, 8.171], [9.294, 4.373, 0.2], [4.368, 1.597, 7.411], [5.468, 6.566, 5.926], [4.409, 9.903, 5.317], [0.863, 6.603, 10.215], [6.753, 8.741, 5.794], [6.724, 2.351, 2.565], [0.943, 3.404, 3.41], [1.701, 8.543, 3.969], [4.992, 0.177, 2.723], [6.958, 10.303, 8.2], [2.058, 2.645, 6.324], [3.472, 5.966, 1.45], [1.371, 3.831, 0.543], [8.116, 5.921, 6.081], [6.175, 7.477, 8.257], [8.883, 2.94, 4.991], [7.101, 3.001, 7.518], [7.67, 10.519, 2.348], [5.834, 5.163, 3.869], [1.889, 1.057, 1.405], [7.669, 8.071, 3.324], [2.767, 8.962, 1.185], [3.113, 7.575, 6.568], [4.569, 2.33, 4.926], [10.116, 2.826, 8.735], [7.437, 0.44, 4.989], [8.91, 8.507, 8.152], [10.075, 0.259, 3.698], [4.737, 1.112, 10.467], [9.569, 0.756, 7.079], [4.241, 3.638, 9.724], [1.198, 9.663, 9.219], [8.509, 5.278, 2.857], [1.603, 0.021, 6.637], [6.187, 5.784, 1.247], [6.004, 9.315, 0.208], [3.801, 3.211, 1.885], [4.078, 9.424, 8.335], [8.336, 7.419, 10.582], [0.171, 5.657, 5.41], [4.853, 8.236, 3.303], [9.566, 5.608, 8.382], [9.518, 2.354, 2.005], [9.626, 8.679, 5.617], [2.164, 1.853, 9.076], [7.331, 1.871, 10.406], [3.803, 6.898, 9.518]], "Sn": [[6.239, 0.628, 1.063], [3.283, 9.515, 3.203], [0.419, 4.743, 9.578], [2.33, 4.485, 2.312], [8.261, 9.878, 6.617], [3.18, 3.244, 7.961], [4.953, 8.302, 6.79], [9.764, 6.884, 6.764], [0.569, 0.938, 8.314], [9.243, 2.342, 0.012], [3.255, 1.016, 5.754], [8.438, 1.561, 3.569], [7.265, 8.642, 9.38], [4.756, 5.463, 10.445], [6.308, 9.597, 3.952], [1.061, 10.145, 0.56]], "Zn": [[0.582, 9.807, 5.037], [10.118, 4.424, 2.133], [4.394, 5.104, 5.255], [6.982, 6.707, 4.689], [1.481, 6.704, 4.33], [3.057, 2.241, 0.295], [7.853, 6.864, 1.778], [0.888, 1.542, 2.993], [8.845, 2.595, 6.962], [1.504, 7.268, 1.289], [1.376, 4.038, 5.231], [4.89, 6.411, 2.729], [9.263, 9.234, 2.747], [4.784, 2.224, 3.11], [2.501, 6.52, 8.08], [6.358, 5.573, 7.391], [9.064, 4.826, 4.691], [2.185, 9.003, 7.547], [10.44, 7.979, 9.389], [6.203, 3.014, 9.243], [8.164, 5.641, 9.739], [5.769, 2.717, 6.289], [4.099, 8.706, 10.22], [6.837, 4.276, 2.483], [5.146, 0.407, 8.695]]}}, "structure_relaxed_by_dft": {"cubic_cell_side_angstrom": 10.591, "positions_angstrom": {"O": [[6.431, 4.99, 9.301], [0.798, 7.547, 7.648], [2.789, 5.2, 4.244], [4.588, 4.326, 7.016], [2.374, 0.568, 3.994], [10.529, 8.754, 1.379], [10.118, 0.615, 10.193], [0.851, 5.934, 2.504], [1.847, 4.718, 8.17], [9.283, 4.374, 0.197], [4.375, 1.599, 7.41], [5.472, 6.558, 5.916], [4.405, 9.891, 5.314], [0.873, 6.598, 10.209], [6.746, 8.746, 5.802], [6.72, 2.346, 2.548], [0.946, 3.402, 3.415], [1.702, 8.545, 3.955], [4.991, 0.178, 2.724], [6.961, 10.312, 8.2], [2.065, 2.642, 6.319], [3.459, 5.966, 1.444], [1.359, 3.818, 0.543], [8.109, 5.92, 6.081], [6.174, 7.469, 8.262], [8.885, 2.93, 4.988], [7.11, 3.054, 7.506], [7.671, 10.508, 2.344], [5.827, 5.139, 3.866], [1.89, 1.05, 1.413], [7.665, 8.068, 3.33], [2.773, 8.958, 1.18], [3.107, 7.563, 6.542], [4.586, 2.307, 4.923], [10.117, 2.82, 8.718], [7.427, 0.447, 4.986], [8.904, 8.505, 8.141], [10.069, 0.258, 3.698], [4.727, 1.101, 10.471], [9.566, 0.754, 7.073], [4.232, 3.634, 9.722], [1.196, 9.658, 9.214], [8.495, 5.282, 2.857], [1.608, 0.023, 6.638], [6.173, 5.791, 1.255], [6.009, 9.31, 0.214], [3.796, 3.219, 1.877], [4.074, 9.409, 8.324], [8.341, 7.429, 10.579], [0.169, 5.649, 5.41], [4.847, 8.23, 3.292], [9.557, 5.607, 8.378], [9.506, 2.361, 2.005], [9.619, 8.674, 5.603], [2.167, 1.841, 9.074], [7.327, 1.862, 10.387], [3.792, 6.894, 9.505]], "Sn": [[6.235, 0.631, 1.068], [3.283, 9.517, 3.192], [0.416, 4.746, 9.574], [2.318, 4.482, 2.306], [8.257, 9.876, 6.614], [3.18, 3.238, 7.962], [4.949, 8.285, 6.785], [9.76, 6.885, 6.76], [0.57, 0.929, 8.311], [9.236, 2.344, 0.011], [3.263, 1.009, 5.755], [8.434, 1.559, 3.565], [7.263, 8.644, 9.374], [4.748, 5.464, 10.436], [6.3, 9.589, 3.955], [1.061, 10.136, 0.563]], "Zn": [[0.586, 9.808, 5.036], [10.1, 4.428, 2.133], [4.385, 5.099, 5.252], [6.979, 6.693, 4.676], [1.465, 6.706, 4.317], [3.058, 2.23, 0.295], [7.836, 6.864, 1.777], [0.888, 1.545, 3.003], [8.856, 2.609, 6.97], [1.535, 7.255, 1.282], [1.372, 4.041, 5.237], [4.863, 6.398, 2.745], [9.26, 9.222, 2.751], [4.775, 2.235, 3.104], [2.503, 6.506, 8.055], [6.375, 5.549, 7.38], [9.049, 4.82, 4.691], [2.181, 8.989, 7.541], [10.419, 7.967, 9.397], [6.205, 3.019, 9.24], [8.152, 5.644, 9.738], [5.776, 2.714, 6.287], [4.099, 8.696, 10.212], [6.828, 4.269, 2.471], [5.136, 0.401, 8.693]]}}, "run_times": ["r²SCAN response to a field in our DFT code, 4 runs (98 atoms): 26 to 34 s each on one H100."]}